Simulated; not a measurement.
{"formula": "CaTeO4", "space_group": "P2_1/c", "property": "relaxed structure and formation energy", "method": {"name": "r²SCAN", "program": "our DFT code", "known_error": "On oxides and halides in our tests, it missed measured formation enthalpies by 0.07 eV per atom and volumes by 1% on average. Its competing phases and elements may have used any of our builds. Put on one zero, their energies agreed within 0.13 meV per atom in nine of ten, but about one magnetic run in fifty ended in another state."}, "notes": ["A learned potential took the relaxation's first steps, and DFT finished it. No distortion of lower symmetry was looked for, except any that an order of spins or orbitals brings, so the crystal may be unstable against one.", "The values with spin–orbit coupling rest on a further run, with no atom moved. All the others leave it out. In our tests on six compounds, our DFT code and VASP differed by 0.01 eV per atom on average in the coupling's effect on the formation energy.", "The hull is built from a list of measured and predicted phases of these elements, in the same method. Most of those were relaxed by a learned potential and then loosely by DFT, which in a few left the potential's cell as it was.", "A label such as O1 counts that element's sites, in the structure's order.", "The formation energy is relative to fcc Ca, trigonal Te and O₂ molecules.", "The gap in r²SCAN is typically 20 to 30% too narrow, by our tests."], "values": {"formation_energy_eV_per_atom": -1.933, "energy_above_hull_meV_per_atom": 30, "cohesive_energy_eV_per_atom": 4.55, "band_gap_eV": 2.41, "gap_is_direct": false, "least_direct_gap_eV": 2.58, "density_g_per_cm3": 4.98, "volume_Å3_per_atom": 12.87, "magnetic_order": "none", "formation_energy_with_spin_orbit_eV_per_atom": -1.921, "band_gap_with_spin_orbit_eV": 2.41, "least_direct_gap_with_spin_orbit_eV": 2.59, "dimensions_of_bonding": 3, "is_polar": false, "nearest_neighbours_Å": {"Te–O": 1.84, "Ca–O": 2.25}, "neighbours": {"Ca": "6 O (2 at 2.25, 2 at 2.32 and 2 at 2.49 Å) [2 more O at 3.28 Å]", "Te": "6 O (2 at 1.84 and 4 at 1.99 Å) [TeO₆ octahedron, angles 84 to 96°]", "O1": "1 Te at 1.84 Å and 2 Ca at 2.25 and 2.32 Å", "O2": "2 Te at 1.99 Å (138° apart) and 1 Ca at 2.49 Å"}, "shortest_distances_of_other_pairs_Å": {"Ca–Ca": 3.73}, "lowest_mixture_of_other_formulas": [{"formula": "Ca5Te3O14", "space_group": "Cmce", "share_of_atoms": 0.733, "formation_energy_eV_per_atom": -2.271, "structure_is_from": "the Materials Project"}, {"formula": "TeO3", "space_group": "R-3c", "share_of_atoms": 0.267, "formation_energy_eV_per_atom": -0.932, "structure_is_from": "the Materials Project"}], "energy_above_that_mixture_meV_per_atom": -19}, "measured": ["Measured on CaTeO4 (Pna21): volume 16.87 Å³/atom (293 K, diffraction)."], "structure": {"cell": {"a": 5.828, "b": 4.957, "c": 5.563, "beta": 106.06}, "sites": [["Ca", "2a", 0, 0, 0], ["Te", "2d", 0.5, 0, 0.5], ["O", "4e", 0.1986, 0.1478, 0.3987], ["O", "4e", 0.3727, 0.7478, 0.7113]], "relaxed_in": "r²SCAN", "before_relaxation": {"source": "a calculated one from the Alexandria database", "space_group": "P2_1/c", "cell": {"a": 5.924, "b": 5.009, "c": 5.657, "beta": 106.7}, "sites": [["Ca", "2a", 0, 0, 0], ["Te", "2d", 0.5, 0, 0.5], ["O", "4e", 0.1967, 0.146, 0.398], ["O", "4e", 0.3717, 0.7408, 0.7045]]}}, "notes_on_the_results": {"notes": ["Through its 6 O, Ca shares edges with 2 Te, and corners with 4 Ca (Ca–O–Ca 109°) and 4 Te. Through its 6 O, Te shares edges with 2 Ca, and corners with 4 Ca and 4 Te (Te–O–Te 138°).", "The crystal lies 30 meV per atom above another structure of this formula, one from the Materials Project in space group Pbcn. That structure has a formation energy of −1.963 eV per atom and 13.8 Å³ per atom, and is listed with 24 atoms in its primitive cell. On its own mesh of k-points, that structure's gap is 3.2 eV in r²SCAN. The Materials Project or the COD lists a sample in that space group.", "No moments survive from a start with parallel spins.", "The band gap is indirect, from the zone-boundary point k = (0.5, 0, 0) to Γ. The least direct gap lies at Γ. Here k is in the reciprocal axes of the conventional cell."]}, "run_times": {"relaxation_and_ground_state": ["The learned potential PET-MAD, first guess at the structure, which DFT may not use (12 atoms): 17 s on 4 vCPUs (AMD EPYC).", "Our DFT code, r²SCAN single point, 3 runs (12 atoms): from 7 s (36 k-points) to 19 s (252 k-points) on 4 vCPUs (AMD EPYC), summing to 40 s.", "Our DFT code, r²SCAN relaxation (12 atoms, 60 k-points, 7 steps): 16 s on 4 vCPUs (AMD EPYC).", "Our DFT code, r²SCAN single point with band energies (12 atoms, 60 k-points, bands at 127 k-points): 9 s on 16 vCPUs (AMD EPYC).", "Our DFT code, r²SCAN single point with band energies, 2 runs (12 atoms, 60 k-points): 9 s (bands at 10 k-points) and 10 s (bands at 20 k-points) on 4 vCPUs (AMD EPYC).", "Our DFT code, r²SCAN+SOC single point with band energies (12 atoms, 36 k-points, bands at 14 k-points): 8 s on 16 vCPUs (AMD EPYC).", "Together these used 11 vCPU-minutes."]}}